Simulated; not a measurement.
{"formula": "BaGa2GeS6", "space_group": "P1", "property": "Pockels effect", "method": {"name": "r²SCAN perturbation theory for χ⁽²⁾, the Raman tensors, the Born charges and the vibrations at Γ, in a clamped cell at 0 K and at low optical frequency", "program": "The DFT code, with our own scripts for combining those by Veithen, Gonze and Ghosez's formula", "known_error": "In our tests on ten bulk crystals with gaps over 1.5 eV in r²SCAN, a main entry was typically 16% from the measured one and 0.6 to 1.3 times it, but three or four times off against films of AlN and GaN, and other entries were rougher."}, "notes": ["r is in Voigt's notation, with x along a and y in the plane of a and b. Symmetry gives the entries that aren't listed, and all change sign in the inverted crystal.", "Each largest value is over all polarisations of the light and directions of the field. The field's sense, which isn't given, is the one that makes r positive, and its parts' signs follow that.", "A field E changes the refractive index n by −n³rE/2.", "The electrons' and the ions' parts are given for the six largest entries only.", "The remaining notes are on the crystal's structure and ground state.", "The gap in r²SCAN is typically 20 to 30% too narrow, by our tests."], "structure": {"cell": {"a": 6.245, "b": 6.287, "c": 6.389, "alpha": 99.55, "beta": 102.36, "gamma": 99.21}, "sites": [["Ba", "1a", 0, 0, 0], ["Ga", "1a", 0.2026, 0.4759, 0.5876], ["Ga", "1a", 0.4652, 0.6126, 0.174], ["Ge", "1a", 0.6181, 0.1887, 0.4479], ["S", "1a", 0.1296, 0.5603, 0.2535], ["S", "1a", 0.2946, 0.1356, 0.5388], ["S", "1a", 0.4277, 0.7439, 0.8619], ["S", "1a", 0.5659, 0.2763, 0.1216], ["S", "1a", 0.748, 0.8777, 0.4159], ["S", "1a", 0.8837, 0.4138, 0.7164]], "relaxed_in": "r²SCAN", "starting_structure": "a calculated one from the Materials Project"}, "values": {"largest_r_pm_per_V": 4.88, "largest_n3r_pm_per_V": 58.6, "largest_n3r_over_the_permittivity_along_the_field_pm_per_V": 4.53, "of_the_largest_r": {"light_polarised": "at θ = 83° from z and φ = 120° from x", "field": "at θ = 82° from z and φ = 121° from x", "electrons_part_pm_per_V": 2.88, "ions_part_pm_per_V": 2.0, "clamped_permittivity_along_the_field": 13.6, "vibrations_that_give_most": [{"frequency_cm-1": 165, "part_pm_per_V": 0.6, "kinetic_energy": "51% on S and 44% on Ga"}, {"frequency_cm-1": 305, "part_pm_per_V": 0.44, "kinetic_energy": "89% on S"}]}, "of_the_largest_n3r_over_the_permittivity": {"light_polarised": "at θ = 28° from z and φ = −93° from x", "field": "at θ = 25° from z and φ = −100° from x", "refractive_index": 2.279, "r_pm_per_V": 4.48, "electrons_part_pm_per_V": 2.65, "ions_part_pm_per_V": 1.83, "clamped_permittivity_along_the_field": 11.7, "vibrations_that_give_most": [{"frequency_cm-1": 174, "part_pm_per_V": 0.74, "kinetic_energy": "55% on S, 29% on Ga and 15% on Ge"}]}, "r_pm_per_V": {"r11": 2.87, "r33": 2.56, "r22": 2.29, "r43": -2.22, "r21": -2.07, "r12": 2.03, "r62": -1.98, "r61": 1.94, "r32": -1.9, "r51": -1.07, "r23": 1.05, "r42": 1.01, "r31": -0.67, "r41": -0.67, "r13": -0.6, "r63": -0.56, "r52": -0.55, "r53": -0.47}, "electrons_parts_pm_per_V": {"r11": 2.13, "r33": 1.01, "r22": 1.42, "r43": -1.6, "r21": -1.13, "r12": 1.21}, "ions_parts_pm_per_V": {"r11": 0.73, "r33": 1.56, "r22": 0.88, "r43": -0.63, "r21": -0.94, "r12": 0.82}, "refractive_indices_for_light_polarised": {"at θ = 44° from z and φ = −122° from x": 2.269, "at θ = 84° from z and φ = 142° from x": 2.286, "at θ = 46° from z and φ = 46° from x": 2.342}}, "ground_state": {"method": "r²SCAN", "program": "dft", "energy_above_hull_meV_per_atom": 0, "magnetic_order": "none"}, "notes_on_the_results": {"notes": ["The electrons' response keeps r²SCAN's own gap, which is about 3.3 eV on its k-mesh, though a mesh can miss the band edges. The cell is clamped, as above its acoustic resonances, so the part that a piezoelectric strain adds is left out.", "The product n³r is largest for about the same light and field as r."]}, "run_times": {"this_property": ["r²SCAN DFPT Raman tensors and χ⁽²⁾ with their ground state (10 atoms, 3×3×3 k-mesh, 100-point k-mesh for the density and further k-points of its own for the field's response): 3.3 min on 16 vCPUs (AMD EPYC 9R45).", "r²SCAN DFPT Γ-point phonons, permittivity and Born charges with their ground state (10 atoms, 48 k-points, further k-points of its own for the field's response): 5 s on one H100 GPU.", "Together these used 52 vCPU-minutes and 5 s of an H100."]}}